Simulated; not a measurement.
{"formula": "ScCuGa2", "space_group": "Cmcm", "property": "optical response and colour of a metal", "method": {"name": "r²SCAN", "program": "dft", "known_error": "In our tests on 21 metals, its reflectance near 633 nm missed the measured one by 4 percentage points in the median, but by 19 to 28 in copper, TiN and AuAl₂, and in an earlier test by 38 in VN."}, "notes": ["The spectrum is that of independent particles, without local fields or spin–orbit coupling. The free electrons' damping isn't calculated, but taken as 0.1 eV. The transitions between bands are smeared by 0.1 eV, and their lifetimes, which would smooth peaks and dips, are left out.", "A reflectance is a flat surface's at normal incidence, and the colour is that of its mirror reflection in daylight. They and ε are means over polarisations. The film is free-standing and has that mean ε, and the sunlight is AM1.5G. The sphere is far smaller than the wavelength, and a value for a range is a mean over photon energy. The dip is the lowest clear local minimum from 390 to 750 nm, and its place is only rough.", "r²SCAN puts the filled d bands of Cu too high, so any transitions from them begin too low, in a true metal by some tenths of an eV.", "The lowest plasmon is taken as the first energy at which ε₁ rises through zero with an ε₂ under 2, or under 5 if that zero is sharp. The strongest peak of energy loss can lie far higher. Over 8 eV ε₁ often grazes zero, so the plasmon can be many eV wide, and another zero could have counted. Its energy hasn't been tested against measurement."], "structure": {"cell": {"a": 3.509, "b": 18.348, "c": 4.076}, "sites": [["Sc", "4c", 0, 0.104, 0.25], ["Cu", "4c", 0, 0.336, 0.25], ["Ga", "4c", 0, 0.4638, 0.25], ["Ga", "4c", 0, 0.7407, 0.25]], "relaxed_in": "r²SCAN", "starting_structure": "a calculated one from the Alexandria database"}, "values": {"unscreened_plasma_energy_of_free_electrons_eV": 5.21, "least_unscreened_plasma_energy_over_polarisations_eV": 2.96, "polarisation_of_plasmon_and_onset": "along a", "lowest_plasmon_eV": 14.22, "interband_onset_eV": null, "reflectance_percent": {"450 nm": 49, "550 nm": 53, "633 nm": 54, "650 nm": 54}, "permittivity_at_633_nm": {"ε1": 0.25, "ε2": 19}, "dip_in_reflectance": {"wavelength_nm": 440, "reflectance_percent": 49}, "interband_ε2": {"0.5 eV": 42, "0.75 eV": 30, "1 eV": 25, "1.25 eV": 23, "1.5 eV": 19, "2 eV": 19, "3 eV": 16, "5 eV": 8.2}, "colour_CIELAB": {"L*": 78, "a*": 0, "b*": 3, "C*": 3}, "sunlight_absorbed_by_an_opaque_piece_percent": 40, "daylight_through_a_10_nm_film_percent": 25, "width_of_hyperbolic_range_eV": 0.0, "absorption_of_a_small_sphere_in_water_um2_per_um3": {"400 to 700 nm": 15, "700 to 1350 nm": 5.4}, "mean_interband_ε2_from_800_to_2500_nm": 26}, "ground_state": {"method": "r²SCAN", "program": "dft", "energy_above_hull_meV_per_atom": 44, "magnetic_order": "none"}, "notes_on_the_results": {"notes": ["The free electrons' plasma energy is 5.21 eV (6.8 along a, 3.0 along b and 5.1 along c). The plasmon is given for light polarised along a, where the crystal conducts best. With the transitions between bands, the lowest plasmon lies at 14.22 eV, where that polarisation's ε₁ rises through zero and ε₂, with the free electrons' part, is 0.45.", "For light polarised along a, the ε₂ of the transitions between bands is already over 1 at 0.3 eV, the lowest energy that is looked at, so no onset is given. A clear window, in which it stays under 1 just above the plasmon, is looked for only where the plasmon lies under 5 eV.", "At 633 nm, by axis, ε is −5.8 + 14i along a, 6.0 + 18i along b and 0.57 + 26i along c. Depending on the polarisation, it reflects 58% along a, 47% along b and 58% along c, a contrast of 11 points.", "The absorption of a small sphere of it in water has no strong, clear peak between 0.5 and 5 eV, but rises to 64 μm² per μm³ by 5 eV. The sphere's plasmon needs ε₁ near −3.5 and a small ε₂.", "From 0.64 eV to 3.70 eV, ε₁ is negative for one polarisation and positive for another. But to count as hyperbolic it has to be larger in size than ε₂ in both, and no such range is 0.05 eV wide. Within that stretch it comes nearest at 1.96 eV, where ε is −5.8 + 14i along a, 6.0 + 18i along b and 0.54 + 26i along c.", "The remaining notes are on the crystal's structure and ground state.", "The crystal lies 44 meV per atom above another structure of this formula, one from Alexandria in space group Cmcm too but with its atoms arranged differently."]}, "run_times": {"this_property": ["r²SCAN single point with independent-particle optics (8 atoms, 432 k-points, 108 bands, k·p interpolation between the k-points): 1.8 min on 4 vCPUs (Intel Xeon)."]}}